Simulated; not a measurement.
{"formula": "Fe2NiPt4Cu", "space_group": "P4mm", "property": "orbital make-up of the electronic states", "method": {"name": "r²SCAN, with Löwdin's projections of the states", "program": "our DFT code", "known_error": "In our tests on 61 crystals, our DFT code and VASP agreed within 0.05 eV on a centre and 1 point on a share nine times in ten, but another choice of orbitals often changes a share by 10 to 60% of itself, and typically moves a centre by 0.1 eV, or by 0.3 for an early metal's d and 0.7 for a metal's p."}, "notes": ["Our DFT code projects the states on free atoms' orbitals, made orthogonal by Löwdin's method, and our own script averages over energy, so counts and shares are approximate.", "A shell's centre is the mean energy of the middle 80% of its filled states, over all its element's atoms, and its marks are the means around their 10% and 90% points. Its count includes its share of the bonds, so a formally empty shell has one too.", "Energies are from the Fermi level, and states are counted down to −12 eV. A shell may have gaps between its marks, so its centre is a mean and needn't be a level. Weight in a distant band can pull a mark far out, and the centre too.", "Densities of states are of both spins, and are converged to about 5%, except beside narrow peaks and in dips. Those at the Fermi level are averaged over about 0.1 eV, so beside a steep edge they take in its tail.", "The rest of the states lies in shells that aren't named, such as most elements' outer s, or in no orbital, as between the atoms. Most metals' empty p shells aren't projected on, so their neighbours' counts and shares take in part of that weight.", "These states are calculated without spin–orbit coupling, which would split Pt 5d.", "The remaining notes are on the crystal's structure and ground state.", "r²SCAN puts the magnetic metals Cr, Fe and Co too low in energy beside many of their compounds, so one that has been made can seem unstable, most of all where that element is among its competing phases.", "r²SCAN can give a metal moments that are too large, or that the real one lacks, and can choose the wrong order."], "values": {"filled_shells": {"Fe 3d": {"electrons_per_atom": 6.5, "centre_eV": -3.35, "lower_mark_eV": -5.6, "upper_mark_eV": -0.7}, "Ni 3d": {"electrons_per_atom": 8.7, "centre_eV": -2.17, "lower_mark_eV": -4.5, "upper_mark_eV": -0.6}, "Pt 5d": {"electrons_per_atom": 9.1, "centre_eV": -3.62, "lower_mark_eV": -6.0, "upper_mark_eV": -1.1}, "Cu 3d": {"electrons_per_atom": 9.7, "centre_eV": -2.45, "lower_mark_eV": -4.4, "upper_mark_eV": -1.1}}, "states_at_the_fermi_level_per_eV_per_atom": 0.64, "mean_states_per_eV_per_atom_in_ranges_from_the_fermi_level": {"−1.5 to 0 eV": 1.19, "−0.3 to 0 eV": 0.73, "0 to 0.3 eV": 0.7, "0 to 1.5 eV": 0.64}, "shares_at_the_fermi_level_percent": {"Fe 3d": 29, "Pt 5d": 28, "Ni 3d": 22, "Cu 3d": 4, "the rest": 16}, "states_at_the_fermi_level_per_eV_per_atom_of_its_element": {"Fe 3d": 0.75, "Ni 3d": 1.15, "Pt 5d": 0.36, "Cu 3d": 0.21}}, "structure": {"cell": {"a": 2.732, "c": 14.584}, "sites": [["Fe", "1a", 0, 0, 0], ["Fe", "1a", 0, 0, 0.2555], ["Ni", "1a", 0, 0, 0.5064], ["Pt", "1b", 0.5, 0.5, 0.1281], ["Pt", "1b", 0.5, 0.5, 0.3826], ["Pt", "1b", 0.5, 0.5, 0.6256], ["Pt", "1b", 0.5, 0.5, 0.8756], ["Cu", "1a", 0, 0, 0.7496]], "relaxed_in": "r²SCAN", "starting_structure": "a calculated one from the Materials Project"}, "ground_state": {"method": "r²SCAN", "program": "our DFT code", "energy_above_hull_meV_per_atom": 64, "magnetic_order": "ferromagnetic"}, "notes_on_the_results": {"notes": ["Within 1.5 eV of the Fermi level the density of states, per eV and atom and averaged over about 0.1 eV, is highest (1.73) at −1.45 eV. Within 1.5 eV of the Fermi level it is lowest (0.45) at +0.75 eV."]}, "run_times": {"this_property": ["Our DFT code, r²SCAN single point with density of states (8 atoms, 507 k-points, 2,880-point k-mesh for the density of states, spin-polarised): 77 s on 16 vCPUs (AMD EPYC)."]}}